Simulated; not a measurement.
{"film": "amorphous Ga–Zn oxide (Ga:Zn = 5:1)", "defect": "an oxygen vacancy", "method": "Plane-wave PAW DFT in VASP 6.6.1, with the potentials In_d, Ga_d_GW, Zn, O and H, at 450 eV, in a periodic amorphous cell of about 72 metal atoms, made self-consistent at the one k-point (¼, ¼, ¼). Each run begins with a rough one in PBEsol, which in a charged cell gives a BRMIX warning, as it starts from neutral atoms. Every run is a single point at a structure that r²SCAN relaxed in our DFT code, in a cell that a learned potential had quenched. A defect's structure is a minimum from a search about one site. It needn't be the lowest there, nor its charge the stable one. The cell has one defect for about 100 O, and a uniform background cancels any charge. Its O are matched to the perfect film's by the least movement, which also names any vacant site, and a distance from the defect is from the nearest of that site and its H. The O K edge is the absorption of X-rays by one O's 1s electron, in the dipole approximation, as the mean of three polarisations. The cell is made self-consistent, without spin, with a whole 1s electron or half of one taken from that O and from the cell, in the meta-GGA r²SCAN or LAK. With that density held, the empty levels are found at four special k-points. A line's energy is its level, plus the cost in total energy of the whole hole in the same functional, plus one constant for each method, which puts crystalline ZnO's highest peak at 537.6 eV, the median of seven published spectra, which span 1.1 eV. Lines are Gaussians, 1 eV wide at half height, and there are no vibrations or excitations of a second electron. Everything is for 528 to 548 eV. The edge is where the cross-section first reaches 0.25 Mb, the mean energy is weighted by it, and a peak is a maximum that stands out by 3% of the highest. An initial-state shift is the depth of r²SCAN's 1s level with no hole, less the mean in the perfect cell. For that, the levels of the half of the atoms that lie furthest from the defect are aligned with the perfect cell's. The O is the hydroxyl's, or at a vacancy the one within 4 Å whose level the vacancy changes most, up or down. It's compared with the O at the same site of the perfect film. A film's spectrum would be the mean over all its O. In, Ga and Zn count as bonded to O within 2.65, 2.35 and 2.5 Å, and to H within 2.45, 2.2 and 2.25, and H to O within 1.3.", "film's_making": "The film is modelled by 8 cubic, periodic and stoichiometric cells of 174 atoms, with no surface and no hydrogen of their own. A learned potential cooled each from a melt, at 10 K/ps from 1,900 to 700 K, at no pressure. r²SCAN relaxed the cells to zero pressure, though a cube keeps a shear stress of about 1 GPa, and aged them: it put a vacancy (neutral, and +2) or a proton at each O, or a hydride beside each metal atom, relaxed, undid that and relaxed again, and kept any form that was over 0.04 eV lower with no O–O or metal–metal bond. A wider search can still find lower ones. A sputtered or ALD film isn't made so, and its structure may differ.", "known_errors": "At three sites in r²SCAN with a whole hole, a 3×3×3 mesh in place of the four k-points changed the cross-section by 1% on average, and moved the edge and peaks by at most 0.1 eV, though a faint peak can come or go. No larger cell was tried, and no second code has repeated a spectrum.", "lab_check": "Six measured peaks of crystalline β-Ga₂O₃, In₂O₃ and Mg(OH)₂ were compared with our nearest ones. On the scale that we had fixed beforehand, from the highest peaks of ZnO and MgO, r²SCAN's with a whole hole were 1.0 eV off on average, or 30% of the peaks' spacing, which misses our bar of 15%. That matched different peaks of MgO, so after seeing the spectra we set the scale here on ZnO alone. On it the miss is 0.5 eV (15%) with a whole hole in either functional, which is no fresh test. Half a hole does as well on the oxides, but gives no separate first peak in the hydroxide. The heights weren't checked, and we found no measured spectrum of a film like these or of a defect.", "series": "O K edges: oxygen vacancies in amorphous Ga–Zn oxide (Ga:Zn = 5:1)", "cell": {"name": "cell 8, site 132", "atoms_with_no_defect": "Ga60 Zn12 O102", "side_Å": 12.8, "film's_density_g/cm³": 5.2}, "charge": "0", "metals_about_the_vacant_site_in_the_perfect_film": "Ga3", "atoms_within_4_Å_of_the_defect_or_described_below,_by_their_numbers_in_this_cell,_xyz_in_Å": "the vacant site: 0.00 0.00 0.00; Ga 59: -0.50 -0.79 1.22; Ga 39: -1.05 0.84 -0.80; O 164: 1.44 -0.52 1.40; Ga 50: 2.05 -0.78 -0.26; O 77: -0.27 -2.64 0.78; O 130: -0.42 2.59 -0.96; O 104: 1.40 -1.95 -1.58; O 144: -2.21 -0.47 1.98; O 74: -1.42 0.47 -2.63; O 135: -2.86 1.08 -0.28; O 166: 2.63 0.38 -1.62; Ga 49: -0.02 -2.97 -1.00; Zn 70: 2.36 0.71 2.55; Ga 11: 0.59 3.51 0.23; O 134: -1.52 -2.61 -2.02; O 87: 0.66 1.30 3.42; O 146: -0.44 -1.21 3.51; Ga 19: -3.52 0.70 1.41; Ga 58: 2.32 -0.94 -2.97; O 155: 2.25 3.13 0.99", "O": "atom 146", "is": "the most changed O within 4 Å", "neighbours_(and_how_many_O_each_metal_has)": "Ga at 1.87 Å (5 O), Ga at 1.95 Å (6 O), Ga at 1.98 Å (5 O), Ga at 2.34 Å (4 O)", "from_the_defect_Å": 3.74, "in_the_perfect_film": "Ga at 1.89 Å (5 O), Ga at 1.96 Å (6 O), Ga at 1.98 Å (5 O), Ga at 2.04 Å (5 O)", "moved_from_there_Å": 0.07, "initial-state_shift_in_r²SCAN_eV": -0.05, "of_which_the_change_from_the_perfect_film_eV": -0.49, "absorption_in_the_perfect_film": {"cross-section_in_Mb_at_every_0.5_eV_from_528_eV": {"r²SCAN, whole hole": "0.00 0.00 0.00 0.00 0.00 0.00 0.00 0.00 0.01 0.04 0.14 0.33 0.62 1.08 1.59 1.53 1.03 0.69 0.57 0.54 0.49 0.49 0.66 0.85 0.88 0.74 0.66 0.69 0.68 0.66 0.67 0.64 0.53 0.42 0.37 0.38 0.41 0.39 0.36 0.36 0.39", "r²SCAN, half a hole": "0.00 0.00 0.00 0.00 0.00 0.00 0.00 0.01 0.03 0.08 0.17 0.28 0.45 0.79 1.32 1.57 1.30 0.94 0.72 0.61 0.53 0.58 0.78 0.99 1.00 0.85 0.80 0.80 0.79 0.82 0.86 0.84 0.73 0.56 0.51 0.52 0.49 0.44 0.43 0.45 0.47", "LAK, whole hole": "0.00 0.00 0.00 0.00 0.00 0.00 0.00 0.00 0.01 0.05 0.16 0.33 0.59 1.04 1.51 1.47 1.01 0.67 0.55 0.52 0.47 0.48 0.63 0.80 0.81 0.70 0.64 0.67 0.66 0.63 0.64 0.63 0.53 0.42 0.37 0.38 0.40 0.39 0.36 0.37 0.39"}, "peaks_in_eV_(and_Mb)": {"r²SCAN, whole hole": "535.2 (1.65), 539.8 (0.89)", "r²SCAN, half a hole": "535.4 (1.57), 539.8 (1.03), 543.1 (0.86)", "LAK, whole hole": "535.2 (1.57), 539.8 (0.83)"}, "edge_eV": {"r²SCAN, whole hole": 533.32, "r²SCAN, half a hole": 533.39, "LAK, whole hole": 533.28}, "mean_energy_eV": {"r²SCAN, whole hole": 539.43, "r²SCAN, half a hole": 539.86, "LAK, whole hole": 539.46}}, "absorption_with_the_defect": {"cross-section_in_Mb_at_every_0.5_eV_from_528_eV": {"r²SCAN, whole hole": "0.00 0.00 0.00 0.00 0.00 0.00 0.00 0.02 0.07 0.16 0.33 0.65 1.07 1.32 1.28 0.96 0.68 0.61 0.58 0.56 0.60 0.70 0.78 0.81 0.77 0.71 0.70 0.68 0.67 0.66 0.55 0.43 0.35 0.32 0.35 0.42 0.44 0.39 0.37 0.38 0.38", "r²SCAN, half a hole": "0.00 0.00 0.00 0.00 0.00 0.00 0.01 0.04 0.09 0.17 0.31 0.54 0.79 1.11 1.31 1.16 0.92 0.75 0.67 0.66 0.72 0.80 0.86 0.88 0.86 0.88 0.84 0.83 0.87 0.85 0.75 0.61 0.47 0.43 0.49 0.52 0.48 0.45 0.46 0.45 0.44", "LAK, whole hole": "0.00 0.00 0.00 0.00 0.00 0.00 0.00 0.02 0.07 0.17 0.33 0.65 1.02 1.23 1.23 0.95 0.68 0.60 0.55 0.54 0.57 0.66 0.74 0.77 0.73 0.69 0.68 0.65 0.64 0.64 0.55 0.43 0.35 0.32 0.35 0.42 0.42 0.39 0.37 0.38 0.37"}, "peaks_in_eV_(and_Mb)": {"r²SCAN, whole hole": "534.7 (1.34), 539.5 (0.81), 545.8 (0.44)", "r²SCAN, half a hole": "535.0 (1.31), 539.4 (0.89), 542.1 (0.88), 545.4 (0.52)", "LAK, whole hole": "534.7 (1.27), 539.5 (0.77), 545.8 (0.43)"}, "edge_eV": {"r²SCAN, whole hole": 532.81, "r²SCAN, half a hole": 532.81, "LAK, whole hole": 532.78}, "mean_energy_eV": {"r²SCAN, whole hole": 539.14, "r²SCAN, half a hole": 539.52, "LAK, whole hole": 539.16}}, "change_from_the_perfect_film_eV": {"edge": {"r²SCAN, whole hole": -0.51, "r²SCAN, half a hole": -0.58, "LAK, whole hole": -0.5}, "mean energy": {"r²SCAN, whole hole": -0.29, "r²SCAN, half a hole": -0.33, "LAK, whole hole": -0.29}}, "run_times": ["r²SCAN ground state, with core levels and field gradients, in VASP, 2 runs (173 to 174 atoms): 658 to 838 s each on 16 vCPUs (Intel Xeon).", "r²SCAN single point with a core hole, and its absorption at that density, in VASP, 2 runs (173 to 174 atoms): 1,479 to 2,425 s each on 16 vCPUs (AMD EPYC, Intel Xeon).", "r²SCAN single point with half a core hole, and its absorption at that density, in VASP, 2 runs (173 to 174 atoms): 1,470 to 1,627 s each on 16 vCPUs (Intel Xeon).", "LAK single point with a core hole, and its absorption at that density, in VASP, 2 runs (173 to 174 atoms): 1,679 to 2,657 s each on 16 vCPUs (AMD EPYC, Intel Xeon).", "LAK ground state, with core levels and field gradients, in VASP, 2 runs (173 to 174 atoms): 722 to 752 s each on 16 vCPUs (AMD EPYC)."]}